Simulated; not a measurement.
{"formula": "GdAg2In", "space_group": "Fm-3m", "property": "surface energy and work function", "of": {"face": "(1 0 0)", "terminations": ["2 Ag, with GdIn at 1.75 Å beneath it as cut", "GdIn, with 2 Ag at 1.75 Å beneath it as cut"]}, "method": {"name": "r²SCAN on a slab", "program": "dft", "known_error": "In our r²SCAN tests on four faces of Fe and Ni, work functions were 0.25 to 1.0 eV too low, and Fe's mean surface energy matched measurement; other magnets' are untested."}, "notes": ["The slab was started in the crystal's magnetic order, and no other was tried at the face.", "The surface stress is rough: in our test on one face of a metal, it went from 0.8 to 1.9 N/m with the mesh and the thickness.", "The moments are sizes, for each element's outermost atoms, however deep those lie. Each is within a sphere whose radius is about 0.4 of its atom's shortest bond, so a change in that bond at the face changes the value by that alone.", "The cut breaks 16.4 Ag–In (3.03 Å), 16.4 Gd–Ag (3.03 Å), 8.2 Ag–Ag (3.50 Å) and 8.2 Gd–In (3.50 Å) bonds per nm², for the two new faces together.", "The slab's two sides differ, so its energy and stress are their means, and any pair of numbers is in the order of the terminations.", "The slab is bare and stoichiometric. A learned potential (PET-OMat, with Tb for Gd) chose its cut and starting positions, from which r²SCAN relaxed it, with its middle held. A reconstruction may have been missed, and no other thickness was tried.", "The remaining notes are on the crystal's structure and ground state.", "r²SCAN can choose the wrong magnetic order in a metal."], "values": {"mean_surface_energy_J_per_m2": 1.19, "work_function_eV": [4.08, 3.49], "mean_tensile_surface_stress_averaged_over_directions_N_per_m": 1.7, "outer_atoms_move_out_from_slab_middle_A": [{"Ag": -0.04}, {"Gd": 0.06, "In": -0.02}], "moment_within_spheres_of_topmost_atoms_μB": [{"Gd": 7.15}, {"Gd": 7.16}], "their_moment_within_spheres_in_the_crystal_μB": [{"Gd": 7.13}, {"Gd": 7.13}]}, "structure": {"cell": {"a": 6.994}, "sites": [["Gd", "4a", 0, 0, 0], ["Ag", "8c", 0.25, 0.25, 0.25], ["In", "4b", 0.5, 0.5, 0.5]], "relaxed_in": "r²SCAN", "starting_structure": "a measured one from the Crystallography Open Database", "slab": {"atoms": 24, "thickness_A": 10.5, "surface_cell": {"a": 4.95, "b": 9.89, "gamma": 90.0}}}, "ground_state": {"method": "r²SCAN", "program": "dft", "energy_above_hull_meV_per_atom": 0, "magnetic_order": "antiferromagnetic"}, "notes_on_the_results": {"notes": ["Another cut of this face gives 1.18 J/m²."]}, "run_times": {"this_property": ["The learned potential PET-OMat, first guess at the structure, which DFT may not use (8 atoms): 7 s on 4 vCPUs (AMD EPYC).", "The learned potential PET-OMat, screening and relaxations of candidate slabs, 3 runs (at most 96 atoms): from 20 s (1 face) to 2.2 min (8 faces) on 16 vCPUs, summing to 3.0 min.", "r²SCAN relaxation in a fixed cell, 6 runs (spin-polarised, cell with vacuum): from 40 s (16 atoms, 64 k-points, 5 steps) to 3.8 min (32 atoms, 40 k-points, 4 steps) on 16 vCPUs, summing to 12 min.", "r²SCAN single point, 10 runs (spin-polarised): from 20 s (8 atoms, 1,089 k-points) to 3.0 min (32 atoms, 77 k-points, cell with vacuum) on 16 vCPUs (AMD EPYC), summing to 15 min.", "Together these used 7.9 vCPU-hours.", "These runs were for 6 cuts of its faces together."]}}